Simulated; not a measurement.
{"formula": "Sr2InBiAs", "space_group": "P2_1/m", "property": "optical response and colour of a metal", "method": {"name": "r²SCAN+rVV10", "program": "dft", "known_error": "In our tests on 21 metals, its reflectance near 633 nm missed the measured one by 4 percentage points in the median, but by 19 to 28 in copper, TiN and AuAl₂, and in an earlier test by 38 in VN."}, "notes": ["The spectrum is that of independent particles, without local fields or spin–orbit coupling. The free electrons' damping isn't calculated, but taken as 0.1 eV. The transitions between bands are smeared by 0.1 eV, and their lifetimes, which would smooth peaks and dips, are left out.", "A reflectance is a flat surface's at normal incidence, and the colour is that of its mirror reflection in daylight. They and ε are means over polarisations. The film is free-standing and has that mean ε, and the sunlight is AM1.5G. The sphere is far smaller than the wavelength, and a value for a range is a mean over photon energy. The dip is the lowest clear local minimum from 390 to 750 nm, and its place is only rough.", "The lowest plasmon is taken as the first energy at which ε₁ rises through zero with an ε₂ under 2, or under 5 if that zero is sharp. The strongest peak of energy loss can lie far higher. Over 8 eV ε₁ often grazes zero, so the plasmon can be many eV wide, and another zero could have counted. Its energy hasn't been tested against measurement."], "values": {"unscreened_plasma_energy_of_free_electrons_eV": 4.03, "least_unscreened_plasma_energy_over_polarisations_eV": 0.61, "polarisation_of_plasmon_and_onset": "in the direction in which the crystal conducts best", "lowest_plasmon_eV": 11.79, "interband_onset_eV": null, "reflectance_percent": {"450 nm": 35, "550 nm": 39, "633 nm": 47, "650 nm": 48}, "permittivity_at_633_nm": {"ε1": 3.0, "ε2": 7.6}, "dip_in_reflectance": {"wavelength_nm": 460, "reflectance_percent": 35}, "interband_ε2": {"0.5 eV": 29, "0.75 eV": 15, "1 eV": 12, "1.25 eV": 9.4, "1.5 eV": 8.0, "2 eV": 7.4, "3 eV": 9.3, "5 eV": 6.8}, "colour_CIELAB": {"L*": 70, "a*": 5, "b*": 7, "C*": 8}, "sunlight_absorbed_by_an_opaque_piece_percent": 49, "daylight_through_a_10_nm_film_percent": 48, "width_of_hyperbolic_range_eV": 1.18, "absorption_of_a_small_sphere_in_water_um2_per_um3": {"400 to 700 nm": 24, "700 to 1350 nm": 6.9}, "mean_interband_ε2_from_800_to_2500_nm": 14}, "structure": {"cell": {"a": 8.59, "b": 4.633, "c": 8.814, "beta": 116.69}, "sites": [["Sr", "2e", 0.0462, 0.25, 0.34], ["Sr", "2e", 0.5788, 0.25, 0.7117], ["In", "2e", 0.608, 0.25, 0.0944], ["Bi", "2e", 0.1433, 0.25, 0.9849], ["As", "2e", 0.7138, 0.25, 0.4318]], "relaxed_in": "r²SCAN+rVV10", "starting_structure": "a calculated one from the Alexandria database"}, "ground_state": {"method": "r²SCAN+rVV10", "program": "dft", "energy_above_hull_meV_per_atom": 46, "magnetic_order": "none"}, "notes_on_the_results": {"notes": ["The free electrons' plasma energy is 4.03 eV (5.3 along a, 4.5 along b and 0.6 perpendicular to the ab plane). The plasmon is given for light polarised in the direction in which the crystal conducts best. That polarisation's ε₁ first rises through zero at 2.37 eV, but with an ε₂ of 6.3 that is too damped to count as a plasmon. The lowest zero that is sharp, or has little loss, is the plasmon at 11.79 eV.", "Up to 8 eV, the mean ε₂ of the transitions between bands has local peaks of 29 at 0.5 eV and 12 at 3.4 eV. For light polarised in the direction in which the crystal conducts best, the ε₂ of the transitions between bands is already over 1 at 0.3 eV, the lowest energy that is looked at, so no onset is given. A clear window, in which it stays under 1 just above the plasmon, is looked for only where the plasmon lies under 5 eV.", "At 633 nm, by axis, ε is −3.9 + 6.7i at 4° from a, −3.3 + 6.7i along b and 16 + 9.5i nearly perpendicular to the ab plane. Depending on the polarisation, the reflectance runs from 41 to 52%, a contrast of 11 points.", "The absorption of a small sphere of it in water has no strong, clear peak between 0.5 and 5 eV, but rises to 71 μm² per μm³ by 5 eV. The sphere's plasmon needs ε₁ near −3.5 and a small ε₂.", "From 0.3 eV, the lowest energy that is looked at, to 1.48 eV the crystal is hyperbolic: ε₁ is negative for one polarisation and positive for another, and in both larger in size than ε₂. The loss matters least at 0.88 eV, where ε is −38 + 17i along a and 15 + 1.7i perpendicular to the ab plane. Its upper end is set by the negative ε₁, and just beyond it ε is −9.4 + 9.4i along a."]}, "run_times": {"this_property": ["r²SCAN+rVV10 single point with independent-particle optics (10 atoms, 200 k-points, 100-point k-mesh for the optics, 169 bands, k·p interpolation between the k-points): 59 s on 16 vCPUs (AMD EPYC)."]}}